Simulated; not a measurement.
{"formula": "BP", "space_group": "P6_3mc", "property": "surface energy and band edges", "of": {"face": "(1 0 -1 2)", "terminations": ["B, with P at 0.79 Å beneath it as cut", "P, with B at 0.16 Å beneath it as cut"]}, "method": {"name": "r²SCAN on a slab", "program": "dft"}, "notes": ["The cut breaks 16.4 B–P (1.96 to 1.98 Å) bonds per nm², for the two new faces together.", "The slab's two sides differ, so its energy and stress are their means, and any pair of numbers is in the order of the terminations.", "The slab is bare and stoichiometric. A learned potential (PET-OMat) chose its cut.", "The remaining notes are on the crystal's structure and ground state.", "A real form can lie above another if it is made at high pressure or temperature. DFT can also misrank two forms, as r²SCAN puts rutile above anatase, and hcp Co above bcc.", "The gap in r²SCAN is typically 20 to 30% too narrow, by our tests."], "caution": "Some of these results are doubtful; see the notes after them.", "structure": {"cell": {"a": 3.191, "c": 5.295}, "sites": [["B", "2b", "1/3", "2/3", 0], ["P", "2b", "1/3", "2/3", 0.3742]], "relaxed_in": "r²SCAN", "starting_structure": "a calculated one from the Materials Project", "slab": {"atoms": 80, "thickness_A": 19.1, "surface_cell": {"a": 6.38, "b": 7.65, "gamma": 90.0}}}, "values": {"mean_surface_energy_J_per_m2": null, "ionisation_energy_eV": null, "electron_affinity_eV": null}, "ground_state": {"method": "r²SCAN", "program": "dft", "energy_above_hull_meV_per_atom": 14, "magnetic_order": "none"}, "notes_on_the_results": {"notes": ["As cut, the slab has an electric field inside, from a polar cut or from charge that passes between its sides, and it wasn't relaxed. Another termination of this face needn't have one. Such a field tilts a slab's levels, and makes its energy depend on its thickness. So its figures are unreliable, and none is given as a value.", "The remaining notes are on the crystal's structure and ground state.", "The crystal lies 14 meV per atom above another structure of this formula, a measured one (COD 9008835) in space group F-43m."], "on_the_method": {"known_error": "None applies, since it gives no value."}}, "run_times": {"this_property": ["The learned potential PET-OMat, first guess at the structure, which DFT may not use (4 atoms): 10 s on 4 vCPUs (Intel Xeon).", "The learned potential PET-OMat, screening and relaxations of candidate slabs, 4 runs (at most 128 atoms): from 20 s (1 face) to 2.8 min (12 faces) on 16 vCPUs (AMD EPYC), summing to 4.7 min.", "r²SCAN relaxation in a fixed cell, 2 runs (cell with vacuum): 22 s (28 atoms, 12 k-points, 5 steps) and 37 s (24 atoms, 24 k-points, 7 steps) on 4 vCPUs (Intel Xeon Platinum 8488C).", "r²SCAN relaxation in a fixed cell, 2 runs (cell with vacuum): 12 s (44 atoms, 12 k-points, 3 steps) and 17 s (32 atoms, 35 k-points, 4 steps) on 16 vCPUs.", "r²SCAN single point, 12 runs: from 5 s (4 atoms, 245 k-points) to 43 s (44 atoms, 16 k-points, cell with vacuum) on 4 vCPUs, summing to 3.3 min.", "r²SCAN single point, 4 runs: from 17 s (32 atoms, 54 k-points, cell with vacuum) to 74 s (80 atoms, 72 k-points, cell with vacuum) on 16 vCPUs (AMD EPYC), summing to 2.1 min.", "r²SCAN single point with band energies, 2 runs (cell with vacuum): 29 s (32 atoms, 54 k-points, bands at 37 k-points) and 37 s (44 atoms, 16 k-points, bands at 28 k-points) on 16 vCPUs (AMD EPYC).", "r²SCAN single point with band energies, 2 runs (4 atoms, bands at 1 k-point): 4 s (405 k-points) and 4 s (196 k-points) on 4 vCPUs (AMD EPYC).", "HSE06 single point with band energies (4 atoms, 405 k-points, bands at 1 k-point): 7 s on 16 vCPUs (Intel Xeon).", "HSE06 single point, 2 runs (cell with vacuum): 55 s (28 atoms, 9 k-points) and 1.7 min (24 atoms, 24 k-points) on 16 vCPUs.", "Together these used 3.3 vCPU-hours.", "These runs were for 4 cuts of its faces together."]}}